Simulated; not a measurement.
{"formula": "Ga5Sn", "space_group": "Immm", "property": "optical response and colour of a metal", "method": {"name": "r²SCAN", "program": "dft", "known_error": "In our tests on 21 metals, its reflectance near 633 nm missed the measured one by 4 percentage points in the median, but by 19 to 28 in copper, TiN and AuAl₂, and in an earlier test by 38 in VN."}, "notes": ["The spectrum is that of independent particles, without local fields or spin–orbit coupling. The free electrons' damping isn't calculated, but taken as 0.1 eV. The transitions between bands are smeared by 0.1 eV, and their lifetimes, which would smooth peaks and dips, are left out.", "A reflectance is a flat surface's at normal incidence, and the colour is that of its mirror reflection in daylight. They and ε are means over polarisations. The film is free-standing and has that mean ε, and the sunlight is AM1.5G. The sphere is far smaller than the wavelength, and a value for a range is a mean over photon energy.", "The lowest plasmon is taken as the first energy at which ε₁ rises through zero with an ε₂ under 2, or under 5 if that zero is sharp. The strongest peak of energy loss can lie far higher. Over 8 eV ε₁ often grazes zero, so the plasmon can be many eV wide, and another zero could have counted. Its energy hasn't been tested against measurement.", "The remaining notes are on the crystal's structure and ground state.", "r²SCAN puts grey tin, the reference for Sn, about 0.1 eV per atom too far below white tin, the metal (against the real difference in Mehl et al., arXiv:2010.07168). So a metal's formation energy can be about 0.1 eV too high for each Sn atom, as our fit to measured intermetallics also finds, with a wide scatter. That changes its energy above the hull only where elemental Sn is a competing phase."], "caution": "The crystal's structure or ground state is in some doubt; see the notes after the results.", "values": {"unscreened_plasma_energy_of_free_electrons_eV": 9.87, "least_unscreened_plasma_energy_over_polarisations_eV": 8.95, "polarisation_of_plasmon_and_onset": "along a", "lowest_plasmon_eV": 13.7, "interband_onset_eV": null, "reflectance_percent": {"450 nm": 90, "550 nm": 90, "633 nm": 88, "650 nm": 88}, "permittivity_at_633_nm": {"ε1": -48, "ε2": 25}, "interband_ε2": {"0.5 eV": 233, "0.75 eV": 88, "1 eV": 49, "1.25 eV": 36, "1.5 eV": 32, "2 eV": 22, "3 eV": 5.4, "5 eV": 1.5}, "plasmonic_quality_−ε1/ε2_at_633_nm": 1.9, "colour_CIELAB": {"L*": 96, "a*": -1, "b*": 0, "C*": 1}, "sunlight_absorbed_by_an_opaque_piece_percent": 10, "daylight_through_a_10_nm_film_percent": 10, "width_of_hyperbolic_range_eV": 0.0, "absorption_of_a_small_sphere_in_water_um2_per_um3": {"400 to 700 nm": 3.2, "700 to 1350 nm": 1.0}, "mean_interband_ε2_from_800_to_2500_nm": 71}, "structure": {"cell": {"a": 4.625, "b": 5.538, "c": 9.405}, "sites": [["Ga", "2a", 0, 0, 0], ["Ga", "4i", 0, 0, 0.3039], ["Ga", "4j", 0.5, 0, 0.1536], ["Sn", "2d", 0.5, 0, 0.5]], "relaxed_in": "r²SCAN", "starting_structure": "a calculated one from the Alexandria database"}, "ground_state": {"method": "r²SCAN", "program": "dft", "energy_above_hull_meV_per_atom": 139, "magnetic_order": "none"}, "notes_on_the_results": {"notes": ["The free electrons' plasma energy is 9.87 eV (10.5 along a, 10.1 along b and 9.0 along c). The plasmon is given for light polarised along a, where the crystal conducts best. With the transitions between bands, the lowest plasmon lies at 13.70 eV, where that polarisation's ε₁ rises through zero and ε₂, with the free electrons' part, is 0.11.", "For light polarised along a, the ε₂ of the transitions between bands is already over 1 at 0.3 eV, the lowest energy that is looked at, so no onset is given. A clear window, in which it stays under 1 just above the plasmon, is looked for only where the plasmon lies under 5 eV.", "At 633 nm, depending on the polarisation, it reflects 91% along a, 88% along b and 85% along c, a contrast of 6 points.", "The absorption of a small sphere of it in water has no strong, clear peak between 0.5 and 5 eV, but rises to 90 μm² per μm³ by 5 eV. The sphere's plasmon needs ε₁ near −3.5 and a small ε₂.", "The remaining notes are on the crystal's structure and ground state.", "The crystal's relaxation began in space group C2/m with 6 atoms in the primitive cell, and ended within 0.03 Å of the higher symmetry of space group Immm.", "Started from a learned potential's guess instead, DFT relaxes the crystal into another form, with space group C2/m and 20.32 Å³ per atom, which is 11 meV per atom lower, and which the energy above the hull doesn't count."]}, "run_times": {"this_property": ["r²SCAN single point with independent-particle optics (6 atoms, 576 k-points, 288-point k-mesh for the optics, 79 bands, k·p interpolation between the k-points): 73 s on 4 vCPUs (AMD EPYC)."]}}